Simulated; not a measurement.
{"formula": "Sr3SeS2", "space_group": "P-3m1", "property": "lattice thermal conductivity", "of": {"temperature_K": 300}, "method": {"name": "the phonons' Boltzmann equation with three-phonon, four-phonon and isotope scattering, and wave-like tunnelling between branches, on forces from r²SCAN+rVV10", "program": "The DFT code, phono3py 4.13 and FourPhonon 1.3, with our own scripts for the force constants", "known_error": "In our test of r²SCAN near 300 K on 44 crystals that are bonded in three dimensions, it lay typically 13% above single crystals' measured values and 50% above polycrystals', and one in ten was off by a factor of 2."}, "notes": ["Se and S are ordered here on sites with like surroundings, over which a real sample may mix them at random. The conductivity is the ordered model's. Scattering by disorder is left out, so the disordered alloy's may be several times lower, above all where it mixes unlike masses.", "The conductivity is a mean over directions, for the perfect lattice as it is at 0 K, whether or not that survives to this temperature.", "The force constants were fitted to the forces in 124 randomly displaced supercells, with Born charges found by perturbation theory with r²SCAN.", "The strongest bonds set the cubic forces' share, which says little of a loosely held atom.", "The carriers' medians are weighted by the heat that each mode carries, and that of the free path needn't be the product of the other two. These medians follow whichever modes still carry the heat, so more scattering can raise them.", "Branches are counted from the lowest at each wavevector.", "The phonons' mesh has 2,023 wavevectors, and a listed mode's share of the heat is that of all its equivalent wavevectors together. The modes nearest Γ also stand for the longer waves that the mesh misses, so their shares, and those of the lowest frequencies, depend on the mesh.", "Tunnelling between branches is in the conductivity, and is left out of the shares of the heat and of the medians.", "The grains' walls are taken to scatter every phonon. The values by axis within one grain include tunnelling.", "An element's sites are numbered in the order in which the structure lists them.", "Wavevectors q are in the reciprocal axes of the conventional cell.", "The remaining notes are on the crystal's structure and ground state.", "The gap in r²SCAN+rVV10 is typically 20 to 30% too narrow, by our tests."], "structure": {"cell": {"a": 4.306, "c": 10.556}, "sites": [["Sr", "1a", 0, 0, 0], ["Sr", "2d", "1/3", "2/3", 0.3259], ["Se", "1b", 0, 0, 0.5], ["S", "2d", "1/3", "2/3", 0.837]], "relaxed_in": "r²SCAN+rVV10", "starting_structure": "a calculated one from the Open Quantum Materials Database"}, "values": {"conductivity_W_per_m_K": 7.9, "conductivity_by_axis_W_per_m_K": {"a": 7.9, "b": 7.9, "c": 7.8}, "isotopically_pure_conductivity_W_per_m_K": 8.0, "conductivity_in_100_nm_grains_W_per_m_K": 5.1, "conductivity_by_axis_within_one_100_nm_grain_W_per_m_K": {"a": 5.4, "b": 5.4, "c": 4.6}, "frequency_below_which_heat_is_carried_in_100_nm_grains_cm-1": {"50%": 81, "90%": 132}, "percent_of_heat_by_the_lowest_three_branches_in_100_nm_grains": 56, "lattice_thermal_diffusivity_mm2_per_s": 5.6, "isochoric_heat_capacity_MJ_per_m3_K": 1.4, "heat_carriers": {"median_free_path_nm": 33, "median_speed_km_per_s": 2.3, "median_lifetime_ps": 13, "percent_of_heat_capacity_that_carries_half_the_heat": 3.6}, "frequency_below_which_heat_is_carried_cm-1": {"50%": 68, "90%": 124}, "percent_of_heat_by_frequency_cm-1": {"0 to 20": 8, "20 to 40": 18, "40 to 60": 17, "60 to 80": 19, "80 to 100": 17, "100 to 120": 9, "120 to 140": 7, "140 to 160": 2, "over 160": 3}, "percent_of_heat_by_branch": {"1": 29, "2": 19, "3": 19, "4": 6, "5": 7, "6": 4, "7 to 18": 16}, "modes_that_carry_the_most_heat": [{"branch": 2, "at": "q = (1/17, 0, 1/7)", "equivalent_wavevectors": 6, "frequency_cm-1": 18, "speed_km_per_s": 2.5, "lifetime_ps": 310, "percent_of_heat": 2.8}, {"branch": 1, "at": "q = (1/17, 0, 1/7)", "equivalent_wavevectors": 6, "frequency_cm-1": 17, "speed_km_per_s": 2.5, "lifetime_ps": 280, "percent_of_heat": 2.6}, {"branch": 3, "at": "q = (0, 0, 1/7)", "equivalent_wavevectors": 2, "frequency_cm-1": 21, "speed_km_per_s": 4.6, "lifetime_ps": 220, "percent_of_heat": 2.5}, {"branch": 1, "at": "q = (1/17, 1/17, 0)", "equivalent_wavevectors": 6, "frequency_cm-1": 23, "speed_km_per_s": 2.5, "lifetime_ps": 260, "percent_of_heat": 2.2}, {"branch": 3, "at": "q = (1/17, 0, 0)", "equivalent_wavevectors": 6, "frequency_cm-1": 26, "speed_km_per_s": 5.0, "lifetime_ps": 31, "percent_of_heat": 1.4}, {"branch": 3, "at": "q = (0, 1/17, 1/7)", "equivalent_wavevectors": 6, "frequency_cm-1": 33, "speed_km_per_s": 4.7, "lifetime_ps": 40, "percent_of_heat": 1.3}, {"branch": 1, "at": "q = (2/17, 1/17, 1/7)", "equivalent_wavevectors": 12, "frequency_cm-1": 36, "speed_km_per_s": 2.3, "lifetime_ps": 110, "percent_of_heat": 1.2}, {"branch": 1, "at": "q = (1/17, 1/17, 2/7)", "equivalent_wavevectors": 12, "frequency_cm-1": 32, "speed_km_per_s": 2.5, "lifetime_ps": 82, "percent_of_heat": 1.1}], "heat_capacity_weighted_anharmonic_linewidth_percent_of_frequency": 0.93, "cubic_forces_at_classical_thermal_displacements_percent_of_harmonic": 18, "four_phonon_percent_of_heat_carrying_phonons_scattering": 9, "tunnelling_percent_of_conductivity": 1}, "ground_state": {"method": "r²SCAN+rVV10", "program": "dft", "energy_above_hull_meV_per_atom": 5, "magnetic_order": "none"}, "notes_on_the_results": {"notes": ["The conductivity would be 12% higher without four-phonon scattering, and 2% lower in the relaxation-time approximation.", "Our own correction for the longest sound waves, which phono3py's mesh samples poorly, gives 6% of the conductivity.", "By the fitted force constants, the lowest optical mode at Γ is 87 cm⁻¹, moving the atoms mostly perpendicular to c, with 76% of its kinetic energy on Sr (61% on Sr1 and 15% on Sr2) and 19% on Se; and the lowest mode of the waves that double the cell, at A, is 48 cm⁻¹, moving the atoms mostly perpendicular to c, with 61% of its kinetic energy on Sr (61% on Sr2) and 34% on Se. A mode can be low because its atoms are heavy, so these shares needn't show which atom is held most loosely.", "A separate calculation of its harmonic spectrum, by frozen waves, found no imaginary mode at its own wavevectors."]}, "run_times": {"this_property": ["Drawing of randomly displaced supercells: 1 s on 4 vCPUs (AMD EPYC).", "r²SCAN+rVV10 single point, 94 runs: from 4 s (24 atoms, 12 k-points) to 27 s (30 atoms, 36 k-points) on 16 vCPUs (AMD EPYC), summing to 14 min.", "r²SCAN+rVV10 single point, 34 runs: from 13 s to 26 s (both of those: 18 atoms, 16 k-points) on 4 vCPUs, summing to 9.4 min.", "r²SCAN DFPT permittivity and Born charges with their ground state (6 atoms, 81 k-points, further k-points of its own for the field's response): 21 s on 4 vCPUs (AMD EPYC).", "phono3py and FourPhonon, phonon Boltzmann transport with three-phonon scattering and randomly sampled four-phonon processes, after a fit of force constants to given forces (6 atoms, 2,023 three-phonon q-points): 8.8 min on 16 vCPUs (AMD EPYC).", "Together these used 6.7 vCPU-hours."]}}